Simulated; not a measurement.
{"formula": "Ac2UO6", "space_group": "Immm", "property": "effective masses", "method": {"name": "r²SCAN without spin–orbit coupling or phonons, as the bare bands' conductivity masses, averaged over each edge's carriers at 300 K", "program": "The DFT code and BoltzTraP2 26.3.1"}, "notes": ["A carrier's mass is the harmonic mean over directions.", "The distance to the next band is the least at one k-point, among the states within 0.1 eV of the edge.", "Values are capped at 50 mₑ. A heavier mass is only rough, and the interpolation's noise can make it far too light.", "In reality an actinide's 5f bands are much changed by spin–orbit coupling and by correlation, which are left out, so the figures for any edge that is made of them are only a rough guide.", "Coordinates of k are in the reciprocal axes of the conventional cell.", "The remaining notes are on the crystal's structure and ground state.", "Where empty 5f levels set the gap, that in r²SCAN can be far narrower than a hybrid functional's, and we haven't tested it against measurement.", "With spin–orbit coupling a gap in r²SCAN is usually too narrow, so it needn't be nearer the real one than the gap without."], "caution": "Some of these results are doubtful; see the notes after them.", "values": {"electron_mass_mₑ": 5.4, "electron_masses_by_direction_mₑ": {"along a": 1.8, "along b": "over 50", "along c": "over 50"}, "electron_density_of_states_mass_mₑ": 14, "effective_density_of_conduction_states_at_300_K_per_cm3": 1.4e+21, "conduction_bottom_at": "zone-boundary point k = (0.5, 0, 0.5)", "distance_to_the_next_conduction_band_eV": 0.41, "hole_mass_mₑ": 2.4, "hole_masses_by_direction_mₑ": {"along b": 1.5, "along a": 1.9, "along c": 15}, "hole_density_of_states_mass_mₑ": 8.2, "effective_density_of_valence_states_at_300_K_per_cm3": 5.9e+20, "valence_top_at": "near k = (0.35, 0.49, 0)", "distance_to_the_next_valence_band_eV": 0.14}, "structure": {"cell": {"a": 4.047, "b": 5.732, "c": 11.775}, "sites": [["Ac", "4i", 0, 0, 0.3375], ["U", "2a", 0, 0, 0], ["O", "4h", 0, 0.2849, 0.5], ["O", "8l", 0, 0.2277, 0.1445]], "relaxed_in": "r²SCAN", "starting_structure": "a calculated one from the Alexandria database"}, "ground_state": {"method": "r²SCAN", "program": "dft", "energy_above_hull_meV_per_atom": 0, "magnetic_order": "none"}, "notes_on_the_results": {"notes": ["Electrons, whose edge lies at the zone-boundary point k = (0.5, 0, 0.5): 1.83 mₑ along a, 230 along b and 1700 along c, with a harmonic mean of 5.43. Their density-of-states mass, with all bands and valleys, is 14.5 mₑ. At the edge's own wavevector, the next band lies 0.52 eV higher. Among the states within 0.1 eV of the edge, that vertical distance falls to about 0.41 eV.", "HSE06 puts the valence top near k = (0.33, 0, 1), so the holes' masses may differ from these."], "on_the_method": {"known_error": "We have no test on bands as narrow as its electrons', whose masses depend strongly on the functional, and whose real carriers often hop as small polarons."}}, "run_times": {"this_property": ["r²SCAN single point with band energies, 2 runs (9 atoms, 64 k-points): 9 s (bands at 2 k-points) and 12 s (bands at 77 k-points) on 4 vCPUs (Intel Xeon).", "r²SCAN single point with band energies, 4 runs (9 atoms, 64 k-points): from 8 s (bands at 298 k-points) to 12 s (bands at 320 k-points) on 16 vCPUs (AMD EPYC), summing to 37 s.", "BoltzTraP2, band interpolation and Boltzmann transport (9 atoms, 5 bands, 601 irreducible k-points): 7 s on 4 vCPUs (AMD EPYC).", "Together these used 12 vCPU-minutes."]}}